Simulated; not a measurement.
{"formula": "V6PtSn", "space_group": "Pm-3", "property": "altermagnetism and spin splitting", "method": {"name": "r²SCAN", "program": "dft", "known_error": "Its classing of a given order agreed with a second analysis for all 137 antiferromagnets in our tests, so it is as sure as the calculated order and structure."}, "notes": ["The values leave out spin–orbit coupling."], "caution": "The crystal's structure or ground state is in some doubt; see the notes after the results.", "structure": {"cell": {"a": 4.888}, "sites": [["V", "6f", 0.2411, 0, 0.5], ["Pt", "1a", 0, 0, 0], ["Sn", "1b", 0.5, 0.5, 0.5]], "relaxed_in": "r²SCAN", "starting_structure": "a calculated one from the Open Quantum Materials Database"}, "values": {"is_altermagnet": false, "largest_spin_moment_within_a_sphere_μB": 0.88}, "ground_state": {"method": "r²SCAN", "program": "dft", "energy_above_hull_meV_per_atom": 65, "magnetic_order": "antiferromagnetic"}, "notes_on_the_results": {"notes": ["In the calculated order, spins are opposed in all of the V–V pairs at 2.36 Å and in all at 2.53 Å. The real crystal's pattern can be another.", "It isn't an altermagnet, since an inversion takes one spin's atoms to the other's, which makes the two spins' bands the same at every k-point. None of the orders that were searched is one.", "The remaining notes are on the crystal's structure and ground state.", "DFT often gives a metal weak moments that the real one lacks, so this one's may not be real.", "In its magnetic order, a distortion strains the crystal by up to 0.8% and shifts atoms by up to 0.02 Å, which is averaged out in the structure that is given."]}}